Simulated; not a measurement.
{"series": "F as an interstitial at the grain boundaries of TaN (WC type)", "what_changes": "the boundary", "about": "These values are gathered from the members' own records, and the series may have further members that aren't given here. A pair of members is compared in the methods that have both. The methods disagree on it if two put it in opposite orders, each by more than any stated margin, and it's otherwise too close to tell if one is within that margin. Signs are counted likewise. A percentage is null where the mean size is within the margin. Agreement between methods doesn't show that they're right.", "quantities": [{"quantity": "segregation energy, in eV: the guest's lowest form at the boundary less its lowest in the bulk, so negative where it's bound", "methods_and_checks": ["r²SCAN relaxations, from a learned potential's search, with the other methods as single points on those structures, scaled to their own lattices. They're at 0 K, with one guest in a small periodic cell. A guest is kept to its named sort of site, in the bulk too, though it may prefer another. In our tests on 6 cases in conducting compounds, twice the area moved the lowest segregation energy by 0.03 eV on average (3% of the mean size, and at most 0.05 eV), and the change in the work of separation by 0.02 eV on average (2% of the mean size, and at most 0.03 eV). Harder searches on other potentials found a form over 0.05 eV lower, in the bulk or at the boundary, in 1 of 20 random cases, and on the faces in 1 of 20. The wider cells were of NiAl, RuAl and TiN, the searches were in those, ZrN and TaN, and neither had a silicide or an antisite. An added guest in a conducting compound has many forms. The perfect crystal's energy, from which a segregation energy counts, is corrected to a cell of 432 sites, by r²SCAN's change there, in every method. Too few measurements could be compared to pass or fail our segregation energies in conducting compounds. Against the only one, a loosely measured free energy in NiAl, r²SCAN bound the guest too strongly, by 438% of the measured size."], "members": [{"member": "(10-12) twin boundary", "r²SCAN": -3.39, "PBEsol": -3.42, "RPBE": -3.17}, {"member": "(11-21) twin boundary", "r²SCAN": -1.11, "PBEsol": -1.32, "RPBE": -1.35}], "agreement": {"margin": 0.05, "all methods": {"on_each_member's_sign": {"agree": 2, "disagree": 0}, "on_each_pair's_order": {"agree": 1, "disagree": 0}}, "PBEsol against r²SCAN": {"on_each_member's_sign": {"agree": 2, "disagree": 0}, "on_each_pair's_order": {"agree": 1, "disagree": 0}, "mean_difference": -0.12, "mean_absolute_difference_as_percent_of_the_mean_size": 5.3, "mean_absolute_difference_in_changes_between_members_as_percent_of_their_mean_size": 7.9}, "RPBE against r²SCAN": {"on_each_member's_sign": {"agree": 2, "disagree": 0}, "on_each_pair's_order": {"agree": 1, "disagree": 0}, "mean_difference": -0.01, "mean_absolute_difference_as_percent_of_the_mean_size": 10.2, "mean_absolute_difference_in_changes_between_members_as_percent_of_their_mean_size": 20.2}}}, {"quantity": "change in the ideal work of separation, in eV for each guest, when the boundary is parted into two free faces, with the guest in its lowest form on or just under either face", "methods_and_checks": ["r²SCAN relaxations, from a learned potential's search, with the other methods as single points on those structures, scaled to their own lattices. They're at 0 K, with one guest in a small periodic cell. A guest is kept to its named sort of site, in the bulk too, though it may prefer another. In our tests on 6 cases in conducting compounds, twice the area moved the lowest segregation energy by 0.03 eV on average (3% of the mean size, and at most 0.05 eV), and the change in the work of separation by 0.02 eV on average (2% of the mean size, and at most 0.03 eV). Harder searches on other potentials found a form over 0.05 eV lower, in the bulk or at the boundary, in 1 of 20 random cases, and on the faces in 1 of 20. The wider cells were of NiAl, RuAl and TiN, the searches were in those, ZrN and TaN, and neither had a silicide or an antisite. An added guest in a conducting compound has many forms. Too few measurements could be compared to pass or fail our changes to cohesion in conducting compounds. r²SCAN had the right sign for 0 of 2 guests that mechanical tests find to strengthen NiAl's boundaries, or for 2 of 2 with the guest left where the cut finds it. No other compound was checked."], "members": [{"member": "(10-12) twin boundary", "note": "In r²SCAN, PBEsol and RPBE, on the faces, the cell without the guest is magnetic, and the guest can change its moments.", "r²SCAN": -3.22, "PBEsol": -3.41, "RPBE": -3.55}, {"member": "(11-21) twin boundary", "note": "In r²SCAN, on the faces, the cell without the guest is magnetic, which may be an artefact. ", "r²SCAN": -5.25, "PBEsol": -5.16, "RPBE": -5.27}], "agreement": {"margin": 0.05, "all methods": {"on_each_member's_sign": {"agree": 2, "disagree": 0}, "on_each_pair's_order": {"agree": 1, "disagree": 0}}, "PBEsol against r²SCAN": {"on_each_member's_sign": {"agree": 2, "disagree": 0}, "on_each_pair's_order": {"agree": 1, "disagree": 0}, "mean_difference": -0.05, "mean_absolute_difference_as_percent_of_the_mean_size": 3.3, "mean_absolute_difference_in_changes_between_members_as_percent_of_their_mean_size": 13.8}, "RPBE against r²SCAN": {"on_each_member's_sign": {"agree": 2, "disagree": 0}, "on_each_pair's_order": {"agree": 1, "disagree": 0}, "mean_difference": -0.175, "mean_absolute_difference_as_percent_of_the_mean_size": 4.1, "mean_absolute_difference_in_changes_between_members_as_percent_of_their_mean_size": 15.3}}}]}